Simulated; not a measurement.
{"series": "A molecule breaks one of a surface atom's bonds (the proton's relay: none; the surface: Si₀.₅Ge₀.₅(100)-(2×1), with one F on each dimer atom; the site: 6; the bond: to *Si (a back bond); the atom's end groups: F₃; the atom's bonds to the solid: 1; the earlier steps: 2 × F₂)", "what_changes": "the etchant", "about": "These values are gathered from the members' own records, and the series may have further members that aren't given here. A pair of members is compared in the methods that have both. The methods disagree on it if two put it in opposite orders, each by more than any stated margin, and it's otherwise too close to tell if one is within that margin. Signs are counted likewise. A percentage is null where the mean size is within the margin. Agreement between methods doesn't show that they're right.", "quantities": [{"quantity": "the adsorption energy, in eV", "methods_and_checks": ["Plane-wave PAW DFT on slabs in VASP 6.6.1, with no zero-point terms. A learned potential proposed the structures, r²SCAN+rVV10 converged them, and any other method is a single point on those. Where 17 saddles from the same search were set against experiments, mostly for small molecules on silicon and metals, r²SCAN+rVV10's energy from the gas was off by 0.38 eV on average (70% of their mean size), and too low in 16. Against seven measured activation energies of eliminations from silanes, halodisilanes and germanes in the gas, r²SCAN+rVV10 with zero-point terms was off by 0.18 eV on average (8%), and missed our mark on the changes between like reactions (0.28 eV off, or about 100% of their mean size). On those molecules ωB97M-V (7%) and CCSD(T) (5%) met our marks. The highest step of one atom's removal didn't predict the measured activation energies of eight whole etches of Si and SiO₂, and missed our mark. Three of those, all by halogens or their atoms, had a stage for which no path to a stable product was found, and the other five were off by 0.8 eV on average (about 80%). These checks, and any counts of repeated searches, are from calculations in our DFT code, another code. The quickest 26 of 28 steps that were searched afresh in both codes had the same sort of outcome, though in one a search found only a part of the path. Their r²SCAN+rVV10 barriers and other energies differed by a mean 0.018 eV (under 2%), and by at most 0.05 eV but for two reaction energies (0.13 and 0.28 eV), whose searches probably found different products. The other 2 weren't compared. RPBE has no dispersion term, so can put a state that dispersion binds, as it does a large adsorbed molecule, far too high. The methods' agreement is therefore also counted without it."], "members": [{"member": "F₂", "note": "Its own record lists a doubt. A search for the etchant's first reaction there has a record of its own. Earlier steps left its group in a pit, and the value includes the relief of any strain there.", "r²SCAN+rVV10": -0.22, "HSE06-D3(BJ)": 0.0, "rev-vdW-DF2": -0.14, "RPBE": 0.22}, {"member": "HF", "note": "Its own record lists a doubt. Earlier steps left its group in a pit, and the value includes the relief of any strain there.", "r²SCAN+rVV10": -0.51, "HSE06-D3(BJ)": -0.37, "rev-vdW-DF2": -0.41, "RPBE": 0.04}], "agreement": {"margin": 0.03, "all methods but RPBE": {"on_each_member's_sign": {"agree": 1, "disagree": 0, "too_close_to_tell": 1}, "on_each_pair's_order": {"agree": 1, "disagree": 0}}, "all methods": {"on_each_member's_sign": {"agree": 0, "disagree": 2}, "on_each_pair's_order": {"agree": 1, "disagree": 0}}, "HSE06-D3(BJ) against r²SCAN+rVV10": {"on_each_member's_sign": {"agree": 1, "disagree": 0, "too_close_to_tell": 1}, "on_each_pair's_order": {"agree": 1, "disagree": 0}, "mean_difference": 0.18, "mean_absolute_difference_as_percent_of_the_mean_size": 49.3, "mean_absolute_difference_in_changes_between_members_as_percent_of_their_mean_size": 27.6}, "rev-vdW-DF2 against r²SCAN+rVV10": {"on_each_member's_sign": {"agree": 2, "disagree": 0}, "on_each_pair's_order": {"agree": 1, "disagree": 0}, "mean_difference": 0.09, "mean_absolute_difference_as_percent_of_the_mean_size": 24.7, "mean_absolute_difference_in_changes_between_members_as_percent_of_their_mean_size": 6.9}, "RPBE against r²SCAN+rVV10": {"on_each_member's_sign": {"agree": 0, "disagree": 2}, "on_each_pair's_order": {"agree": 1, "disagree": 0}, "mean_difference": 0.495, "mean_absolute_difference_as_percent_of_the_mean_size": 135.6, "mean_absolute_difference_in_changes_between_members_as_percent_of_their_mean_size": 37.9}}}, {"quantity": "the reaction energy, in eV", "methods_and_checks": ["Plane-wave PAW DFT on slabs in VASP 6.6.1, with no zero-point terms. A learned potential proposed the structures, r²SCAN+rVV10 converged them, and any other method is a single point on those. Where 17 saddles from the same search were set against experiments, mostly for small molecules on silicon and metals, r²SCAN+rVV10's energy from the gas was off by 0.38 eV on average (70% of their mean size), and too low in 16. Against seven measured activation energies of eliminations from silanes, halodisilanes and germanes in the gas, r²SCAN+rVV10 with zero-point terms was off by 0.18 eV on average (8%), and missed our mark on the changes between like reactions (0.28 eV off, or about 100% of their mean size). On those molecules ωB97M-V (7%) and CCSD(T) (5%) met our marks. The highest step of one atom's removal didn't predict the measured activation energies of eight whole etches of Si and SiO₂, and missed our mark. Three of those, all by halogens or their atoms, had a stage for which no path to a stable product was found, and the other five were off by 0.8 eV on average (about 80%). These checks, and any counts of repeated searches, are from calculations in our DFT code, another code. The quickest 26 of 28 steps that were searched afresh in both codes had the same sort of outcome, though in one a search found only a part of the path. Their r²SCAN+rVV10 barriers and other energies differed by a mean 0.018 eV (under 2%), and by at most 0.05 eV but for two reaction energies (0.13 and 0.28 eV), whose searches probably found different products. The other 2 weren't compared. RPBE has no dispersion term, so can put a state that dispersion binds, as it does a large adsorbed molecule, far too high. The methods' agreement is therefore also counted without it."], "members": [{"member": "F₂", "note": "Its own record lists a doubt. A search for the etchant's first reaction there has a record of its own. Earlier steps left its group in a pit, and the value includes the relief of any strain there.", "r²SCAN+rVV10": -7.79, "HSE06-D3(BJ)": -7.65, "rev-vdW-DF2": -7.43, "RPBE": -7.89}, {"member": "HF", "note": "Its own record lists a doubt. Earlier steps left its group in a pit, and the value includes the relief of any strain there.", "r²SCAN+rVV10": -1.42, "HSE06-D3(BJ)": -1.36, "rev-vdW-DF2": -1.31, "RPBE": -1.97}], "agreement": {"margin": 0.03, "all methods but RPBE": {"on_each_member's_sign": {"agree": 2, "disagree": 0}, "on_each_pair's_order": {"agree": 1, "disagree": 0}}, "all methods": {"on_each_member's_sign": {"agree": 2, "disagree": 0}, "on_each_pair's_order": {"agree": 1, "disagree": 0}}, "HSE06-D3(BJ) against r²SCAN+rVV10": {"on_each_member's_sign": {"agree": 2, "disagree": 0}, "on_each_pair's_order": {"agree": 1, "disagree": 0}, "mean_difference": 0.1, "mean_absolute_difference_as_percent_of_the_mean_size": 2.2, "mean_absolute_difference_in_changes_between_members_as_percent_of_their_mean_size": 1.3}, "rev-vdW-DF2 against r²SCAN+rVV10": {"on_each_member's_sign": {"agree": 2, "disagree": 0}, "on_each_pair's_order": {"agree": 1, "disagree": 0}, "mean_difference": 0.235, "mean_absolute_difference_as_percent_of_the_mean_size": 5.1, "mean_absolute_difference_in_changes_between_members_as_percent_of_their_mean_size": 3.9}, "RPBE against r²SCAN+rVV10": {"on_each_member's_sign": {"agree": 2, "disagree": 0}, "on_each_pair's_order": {"agree": 1, "disagree": 0}, "mean_difference": -0.325, "mean_absolute_difference_as_percent_of_the_mean_size": 7.1, "mean_absolute_difference_in_changes_between_members_as_percent_of_their_mean_size": 7.1}}}]}